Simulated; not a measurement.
{"formula": "Cs5Au2OI", "space_group": "Immm", "property": "effective masses", "method": {"name": "r²SCAN+rVV10 without spin–orbit coupling or phonons, as the bare bands' conductivity masses, averaged over each edge's carriers at 300 K", "program": "The DFT code and BoltzTraP2 26.3.1"}, "notes": ["A carrier's mass is the harmonic mean over directions.", "The distance to the next band is the least at one k-point, among the states within 0.1 eV of the edge.", "Spin–orbit coupling on its heavy atoms can change the masses markedly.", "Values are capped at 50 mₑ. A heavier mass is only rough, and the interpolation's noise can make it far too light.", "Coordinates of k are in the reciprocal axes of the conventional cell.", "The remaining notes are on the crystal's structure and ground state.", "In our tests on compounds of Rh, Ir, Pd, Pt or Au with oxygen or a halogen, the gap in r²SCAN+rVV10 was typically 30 to 50% narrower than HSE06's, which may itself be too wide."], "caution": "Some of these results are doubtful; see the notes after them.", "structure": {"cell": {"a": 5.67, "b": 8.117, "c": 16.942}, "sites": [["Cs", "2a", 0, 0, 0], ["Cs", "8l", 0, 0.2607, 0.3779], ["Au", "4i", 0, 0, 0.206], ["O", "2b", 0, 0.5, 0.5], ["I", "2d", 0.5, 0, 0.5]], "relaxed_in": "r²SCAN+rVV10", "starting_structure": "a calculated one from the Alexandria database"}, "values": {"electron_mass_mₑ": 1.1, "electron_masses_by_direction_mₑ": {"along c": 1.0, "along a": 1.1, "along b": 1.1}, "electron_density_of_states_mass_mₑ": 1.9, "effective_density_of_conduction_states_at_300_K_per_cm3": 6.6e+19, "conduction_bottom_at": "zone-boundary point k = (0.5, 0.5, 0)", "distance_to_the_next_conduction_band_eV": 0.12, "hole_mass_mₑ": 1.1, "hole_masses_by_direction_mₑ": {"along a": 0.35, "along b": "over 50", "along c": "over 50"}, "hole_density_of_states_mass_mₑ": 5.9, "effective_density_of_valence_states_at_300_K_per_cm3": 3.6e+20, "valence_top_at": "zone-boundary point k = (0, 0.5, 0.5)", "distance_to_the_next_valence_band_eV": 0.6}, "ground_state": {"method": "r²SCAN+rVV10", "program": "dft", "energy_above_hull_meV_per_atom": 73, "magnetic_order": "none"}, "notes_on_the_results": {"notes": ["Holes, whose edge lies at the zone-boundary point k = (0, 0.5, 0.5): 0.35 mₑ along a, 830 along b and 2200 along c, with a harmonic mean of 1.06. Their density-of-states mass, with all bands and valleys, is 5.90 mₑ. At the edge's own wavevector, the next band lies 0.69 eV lower. Among the states within 0.1 eV of the edge, that vertical distance falls to about 0.60 eV.", "HSE06 puts the conduction bottom near k = (0, 0.28, 1), so the electrons' masses may differ from these.", "HSE06 puts the valence top near k = (0, 0.28, 1), so the holes' masses may differ from these.", "With spin–orbit coupling the conduction bottom is at Γ, so the electrons' masses may differ from these.", "The gap of these bands, 1.10 eV, is well under HSE06's with spin–orbit coupling, 1.94, so their edges may be other states than the real ones, or have other shapes."], "on_the_method": {"known_error": "These bands' gap is far from HSE06's, which our tests don't cover, and a light band's mass can then be off by a factor of two or more."}}, "run_times": {"this_property": ["r²SCAN+rVV10 single point with band energies, 2 runs (9 atoms, 24 k-points): 6 s (bands at 1 k-point) and 11 s (bands at 30 k-points) on 4 vCPUs (Intel Xeon).", "r²SCAN+rVV10 single point with band energies, 5 runs (9 atoms, 24 k-points): from 16 s (bands at 249 k-points) to 48 s (bands at 320 k-points) on 16 vCPUs (Intel Xeon), summing to 2.3 min.", "BoltzTraP2, band interpolation and Boltzmann transport (9 atoms, 3 bands, 685 irreducible k-points): 11 s on 4 vCPUs (AMD EPYC).", "Together these used 39 vCPU-minutes."]}}